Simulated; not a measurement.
{"formula": "La2Hf2O7", "space_group": "Cmc2_1", "property": "band gap", "method": {"name": "HSE06, without phonons or spin–orbit coupling, but for the values that name the coupling", "program": "dft"}, "notes": ["The change that spin–orbit coupling makes to the gap is from HSE06 made self-consistent with it.", "Coordinates of k are in the reciprocal axes of the conventional cell."], "values": {"band_gap_eV": 5.67, "gap_type": "direct", "valence_top_at": "Γ", "conduction_bottom_at": "Γ", "least_direct_gap_eV": 5.67, "band_gap_with_spin_orbit_eV": 5.63, "least_direct_gap_with_spin_orbit_eV": 5.63}, "measured": ["Measured on La2Hf2O7 (Fd-3m): band gap 5.6 eV (film, photoconductivity).", "Measured on La2Hf2O7 (amorphous): optical gap 5.43 eV (film, indirect, annealed at 850 C, transmittance Tauc plot).", "Measured on La2Hf2O7 (pyrochlore, Fd-3m): optical gap 5.55 eV (film, indirect, annealed at 950 C, transmittance Tauc plot)."], "structure": {"cell": {"a": 4.076, "b": 27.328, "c": 5.754}, "sites": [["La", "4a", 0, 0.0572, 0], ["La", "4a", 0, 0.215, 0.4316], ["Hf", "4a", 0, 0.3418, 0.4513], ["Hf", "4a", 0, 0.446, 0.9676], ["O", "4a", 0, 0.0426, 0.4453], ["O", "4a", 0, 0.1495, 0.9508], ["O", "4a", 0, 0.2842, 0.6791], ["O", "4a", 0, 0.2911, 0.1886], ["O", "4a", 0, 0.39, 0.7403], ["O", "4a", 0, 0.4104, 0.2729], ["O", "4a", 0, 0.4866, 0.6432]], "relaxed_in": "r²SCAN", "starting_structure": "a guess, made by putting other elements into another crystal's structure, and relaxing or resizing it with learned potentials"}, "ground_state": {"method": "r²SCAN", "program": "dft", "energy_above_hull_meV_per_atom": 64, "band_gap_eV": 4.52, "band_gap_with_spin_orbit_eV": 4.49, "magnetic_order": "none"}, "notes_on_the_results": {"notes": ["The valence bands are as high at a point near k = (0.07, 0, 0.08), to within 0.01 eV.", "The remaining notes are on the crystal's structure and ground state.", "The crystal lies 64 meV per atom above another structure of this formula, one from the Materials Project in space group Fd-3m."], "on_the_method": {"known_error": "In our tests on crystals other than halides to which it gave 4 to 6 eV, HSE06 missed 14 measured band gaps by 0.4 eV on average, nearly always too narrow, and 28 edges of absorption by as much, either way."}}, "run_times": {"this_property": ["HSE06 single point with band energies, 2 runs (22 atoms): 30 s (15 k-points, bands at 1 k-point) and 70 s (36 k-points, bands at 5 k-points) on 16 vCPUs (AMD EPYC).", "HSE06+SOC single point with band energies (22 atoms, 15 k-points, bands at 1 k-point): 3.7 min on 32 vCPUs (AMD EPYC).", "Together these used 2.4 vCPU-hours."]}}